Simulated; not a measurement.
{"formula": "Sc5Mg5Ag2", "space_group": "C2/m", "property": "plasma frequency and Fermi velocity", "method": {"name": "r²SCAN", "program": "The DFT code and BoltzTraP2 26.3.1", "known_error": "In our tests on 28 metals, its plasma frequencies missed the measured ones by 13% in the median and were mostly too high, most of all in the magnets Fe and FeSn, at 1.7 and 2.6 times the measured."}, "notes": ["BoltzTraP2 interpolated the bands from 4730 irreducible k-points. The sums over the Fermi surface are at 300 K, without spin–orbit coupling. The plasma frequency is Drude's, unscreened. All electrons are taken to have one mean free path λ, which isn't calculated. Correlations that make electrons heavier are left out.", "These are the figures of the magnetic order that is given, and can change much with that order."], "caution": "The crystal's structure or ground state is in some doubt; see the notes after the results.", "values": {"plasma_frequency_eV": 2.94, "rms_fermi_velocity_1e5_m_per_s": 2.95, "resistivity_times_mean_free_path_1e-16_ohm_m2": 19.0, "lowest_plasma_frequency_eV": 2.83, "highest_plasma_frequency_eV": 3.12, "resistivity_times_mean_free_path_along_best_axis_1e-16_ohm_m2": 17.8, "resistivity_times_mean_free_path_along_worst_axis_1e-16_ohm_m2": 19.7, "spin_polarisation_of_current_percent": -9}, "structure": {"cell": {"a": 8.652, "b": 4.988, "c": 12.818, "beta": 102.99}, "sites": [["Sc", "2a", 0, 0, 0], ["Sc", "4i", 0.1424, 0, 0.4268], ["Sc", "4i", 0.4006, 0, 0.1999], ["Mg", "2d", 0, 0.5, 0.5], ["Mg", "4i", 0.2255, 0, 0.6777], ["Mg", "4i", 0.3068, 0, 0.9212], ["Ag", "4i", 0.0719, 0, 0.2126]], "relaxed_in": "r²SCAN", "starting_structure": "a calculated one from the Alexandria database"}, "ground_state": {"method": "r²SCAN", "program": "dft", "energy_above_hull_meV_per_atom": 80, "magnetic_order": "ferromagnetic"}, "notes_on_the_results": {"notes": ["The plasma frequency is 3.12 eV at 2° from the normal to the ab plane, 2.84 at 2° from a and 2.83 along b, with a root mean square of 2.94.", "The resistivity times λ is 17.8 × 10⁻¹⁶ Ω m² at 2° from the normal to the ab plane, 19.6 at 2° from a and 19.7 along b, with a harmonic mean of 19.0.", "The mean plasma frequency is 1.98 eV for the majority spin and 2.17 eV for the minority spin, which add in squares. In these sums the two spins have 0.50 and 0.36 states per eV and atom, with root-mean-square velocities of 2.60 and 3.38 × 10⁵ m/s. With one relaxation time, the current's spin polarisation is 9%, in favour of the minority spin.", "The remaining notes are on the crystal's structure and ground state.", "The crystal's structure is within 0.1 Å of space group R-3m.", "DFT often gives a metal weak moments that the real one lacks, so this one's may not be real."]}, "run_times": {"this_property": ["r²SCAN single point with band energies, 17 runs (12 atoms, 384 k-points, spin-polarised): from 29 s (bands at 82 k-points) to 96 s (bands at 676 k-points) on 16 vCPUs, summing to 18 min.", "BoltzTraP2, band interpolation and Boltzmann transport, 4 runs (12 atoms): from 7 s (17 bands, 82 irreducible k-points) to 22 s (19 bands, 1,587 irreducible k-points) on 4 vCPUs (AMD EPYC), summing to 44 s.", "BoltzTraP2, band interpolation and Boltzmann transport (12 atoms, 19 bands, 4,730 irreducible k-points): 61 s on 32 vCPUs (AMD EPYC).", "Together these used 5.5 vCPU-hours."]}}